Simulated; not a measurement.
{"material": "amorphous SiO₂/largely crystalline HfO₂ with an oxide layer of Tl", "family": "dipole layers between amorphous silica and largely crystalline hafnia", "design": {"dopant": "Tl", "codopant": null, "share": 50}, "added_cations_1e14_per_cm2": {"Tl": 7.26}, "method": "Learned potentials made this structure. NEP89 quenched the two films, and PET-MAD relaxed them, and then, with every mass set to 25 u, melted the middle of the stack at 5000 K, held it at 3200 K for 4.5 ps, cooled it to 1400 K in 9 ps and then to 100 K, and relaxed it. r²SCAN at 500 eV (PAW, Γ point, dipole correction) then relaxed it for up to 12 steps, towards 0.12 eV/Å. Atoms tagged 0 stayed where the potentials put them, and those tagged 2 moved as one body. The undoped stacks' and crystalline oxides' values were calculated beforehand in the DFT code, with the same PAW files. A threshold shift is the vacuum step of a blank, which is the same stack with a layer of HfO₂, less this stack's.", "check_against_measurements": "This method missed its check: for six elements, differences between mean shifts were 0.32 V off, where 0.25 was allowed and predicting no change gives 0.44. That supports a large change's direction, and not its size. The other quantities are unchecked. No measured shift was compared for Tl.", "limits": "There is no silicon channel, gate metal or fixed charge, and the layer was put at the interface by hand. The potentials have no explicit long-range electrostatics. PET-MAD's energies favour large dipoles more than r²SCAN's do, so it probably exaggerates differences between layers. The slab's free faces can set its gap. The melt's height is fixed by an assumed volume for each oxide, which the added thickness mostly repeats.", "note": "This is one small glass. Its step scatters from glass to glass by 0.6 to 1.2 V, depending on the layer, so only the mean of many is a prediction. A state's shares are as the DFT code divides it among the atoms, and another division would give other shares.", "zero_of_the_shifts": "The blank only adds HfO₂ to HfO₂, which should shift nothing, yet its vacuum step lies 0.26 ± 0.05 V from that of the stack with no layer, for an unknown cause. So the zero of these shifts is unsure by about that much, and those from the blank were mostly more negative than the measured ones.", "threshold_shift_of_all_cells_V": {"mean": -1.111, "standard_error": 0.082, "cells": 122, "mean_from_the_stack_with_no_layer": -0.859}, "r2SCAN": {"vacuum_step_hafnia_less_silica_eV": -0.337, "slab_gap_eV": 2.723, "highest_filled_state_shares": {"Si": 0.0, "O": 0.51, "Hf": 0.04, "Tl": 0.45}, "lowest_empty_state_shares": {"Si": 0.01, "O": 0.27, "Hf": 0.02, "Tl": 0.7}, "threshold_shift_V": -1.207, "largest_force_left_eV_per_angstrom": 0.125, "dopants": {"Tl": {"effective_coordination_number": 2.99, "oxygen_bond_angstrom": 2.584, "share_of_its_oxygens_on_Si": 0.44, "share_of_its_oxygens_on_Hf": 0.61}}, "Si_O_Si_bridges": 46, "oxygens_on_one_Si": 4, "O_O_bonds": 0}, "structure_from_the_learned_potentials": {"cell_angstrom": [10.5, 10.5, 29.0], "elements": "Si O Si Si Si O O O O Si O O Si O O O O O Si O O Si O O Si Si O Si O Si O O O O Si O O Si O Si O O O Si Si O Si Si Si O Si O O O Si O O O O O O O O Si O O O O O Si O O Hf O Hf O O O O O O Hf O O O Hf Hf O Hf O O Hf Hf Hf O O Hf O Hf O O Hf Hf Hf O Hf O O O Hf O O Hf Hf Hf O O O O O O Hf O O Hf O O O O O O O O O O Hf O O Hf Hf O O O O Tl Tl Tl Tl O O Tl Tl Tl O Tl O", "tags": "000010011100010000011100110110011101101110000110110000111001101111001000221212122212212122222111211121122122221122122121122111222221111112111111111111111111", "positions_angstrom": [[8.664, 9.329, 6.226], [10.185, 8.838, 6.165], [7.684, 6.596, 6.079], [7.259, 2.282, 8.505], [7.805, 8.76, 11.606], [2.057, 10.131, 6.147], [5.978, 1.662, 7.711], [2.354, 5.696, 10.931], [4.144, 6.676, 12.467], [2.745, 2.338, 9.118], [9.453, 3.037, 5.232], [3.985, 9.291, 7.622], [4.941, 5.082, 6.252], [10.042, 10.138, 9.622], [10.035, 4.465, 7.481], [1.264, 8.725, 8.211], [8.048, 9.364, 7.746], [1.68, 3.224, 8.278], [7.469, 8.053, 8.545], [3.609, 9.42, 12.52], [3.682, 7.389, 9.709], [2.034, 9.622, 12.237], [6.226, 5.941, 5.736], [8.746, 0.332, 5.616], [5.19, 4.333, 9.172], [3.878, 6.328, 10.958], [8.416, 2.32, 7.39], [9.142, 0.666, 10.503], [4.121, 3.148, 9.308], [5.539, 1.998, 6.165], [4.389, 0.881, 5.895], [0.142, 6.114, 12.321], [0.309, 7.552, 10.241], [7.967, 1.477, 9.728], [3.386, 0.126, 6.936], [2.125, 1.99, 10.558], [0.232, 4.959, 9.862], [2.026, 5.938, 6.1], [8.393, 10.271, 11.617], [5.024, 9.887, 11.738], [6.715, 3.687, 9.153], [6.88, 1.986, 5.242], [7.811, 8.13, 5.478], [4.512, 8.522, 8.923], [0.859, 4.606, 8.395], [10.089, 1.773, 11.234], [1.14, 1.968, 11.857], [1.22, 8.806, 6.589], [0.814, 6.132, 10.829], [5.043, 5.276, 10.464], [9.922, 4.499, 5.852], [8.8, 5.603, 5.457], [1.813, 5.718, 7.7], [5.887, 7.891, 8.405], [10.251, 7.496, 13.182], [1.206, 3.196, 12.838], [6.271, 8.775, 12.143], [4.932, 5.23, 7.856], [3.539, 5.602, 5.634], [1.874, 9.56, 10.627], [1.512, 0.592, 12.704], [0.9, 5.006, 5.336], [4.851, 9.636, 10.115], [0.718, 9.012, 9.663], [7.891, 8.104, 10.11], [8.778, 7.931, 12.609], [4.967, 3.49, 5.941], [1.839, 7.519, 5.846], [0.996, 8.544, 12.918], [8.409, 1.913, 5.818], [7.998, 6.759, 7.693], [3.024, 1.074, 8.18], [6.264, 5.257, 22.242], [7.376, 3.507, 21.952], [4.612, 10.488, 19.649], [10.098, 0.005, 21.754], [3.504, 5.323, 19.797], [7.707, 1.758, 23.766], [5.866, 10.259, 18.049], [4.898, 1.755, 23.718], [10.096, 3.5, 21.75], [3.6, 0.004, 23.341], [8.434, 8.351, 16.854], [2.128, 0.004, 21.949], [7.378, 0.01, 21.952], [2.054, 8.757, 18.476], [1.013, 1.754, 22.231], [6.062, 5.241, 20.028], [1.014, 8.755, 22.234], [2.456, 8.756, 23.763], [2.455, 1.757, 23.757], [8.852, 3.505, 23.339], [1.014, 5.253, 22.232], [7.063, 5.027, 18.097], [5.543, 3.537, 17.982], [8.366, 0.41, 18.46], [6.265, 8.759, 22.24], [6.621, 1.437, 16.064], [9.985, 7.084, 19.727], [0.46, 5.121, 16.838], [4.848, 0.008, 21.758], [4.675, 6.978, 19.602], [1.859, 5.386, 18.319], [8.852, 0.007, 23.341], [7.709, 5.256, 23.768], [1.898, 1.578, 18.309], [10.15, 1.756, 23.71], [4.899, 5.256, 23.716], [2.127, 7.005, 21.95], [6.262, 1.758, 22.241], [6.005, 1.701, 19.966], [8.153, 3.342, 18.077], [3.601, 7.004, 23.342], [3.598, 3.505, 23.341], [9.921, 10.469, 19.632], [10.095, 7.004, 21.75], [4.898, 8.754, 23.713], [3.501, 8.725, 19.885], [2.455, 5.254, 23.762], [3.16, 10.432, 17.978], [8.668, 6.169, 18.627], [8.854, 7.005, 23.342], [7.708, 8.761, 23.767], [0.663, 1.57, 19.941], [4.404, 3.513, 19.639], [3.088, 7.034, 17.974], [4.847, 7.005, 21.757], [10.15, 5.253, 23.707], [4.847, 3.505, 21.758], [2.127, 3.506, 21.945], [10.15, 8.75, 23.71], [6.01, 8.752, 20.149], [0.808, 8.785, 20.132], [8.736, 8.714, 19.802], [3.464, 1.688, 19.78], [7.248, 8.785, 18.424], [0.793, 5.508, 19.993], [7.376, 7.008, 21.957], [6.911, 1.812, 18.001], [9.455, 6.575, 16.576], [1.271, 1.915, 16.462], [0.608, 10.248, 18.026], [7.826, 5.504, 16.263], [6.057, 7.088, 18.098], [8.512, 4.101, 11.482], [6.704, 2.231, 13.808], [9.636, 10.342, 15.911], [2.864, 2.079, 14.838], [5.436, 0.806, 12.264], [2.641, 3.53, 18.257], [5.739, 7.034, 14.205], [2.222, 5.208, 13.935], [5.076, 10.147, 15.73], [10.145, 7.122, 14.715], [9.766, 3.223, 15.807], [0.493, 7.403, 17.968]]}, "structure_after_r2SCAN": {"cell_angstrom": [10.5, 10.5, 29.0], "elements": "Si O Si Si Si O O O O Si O O Si O O O O O Si O O Si O O Si Si O Si O Si O O O O Si O O Si O Si O O O Si Si O Si Si Si O Si O O O Si O O O O O O O O Si O O O O O Si O O Hf O Hf O O O O O O Hf O O O Hf Hf O Hf O O Hf Hf Hf O O Hf O Hf O O Hf Hf Hf O Hf O O O Hf O O Hf Hf Hf O O O O O O Hf O O Hf O O O O O O O O O O Hf O O Hf Hf O O O O Tl Tl Tl Tl O O Tl Tl Tl O Tl O", "tags": "000010011100010000011100110110011101101110000110110000111001101111001000221212122212212122222111211121122122221122122121122111222221111112111111111111111111", "positions_angstrom": [[8.664, 9.329, 6.226], [10.185, 8.838, 6.165], [7.684, 6.596, 6.079], [7.259, 2.282, 8.505], [7.775, 8.749, 11.592], [2.057, 10.131, 6.147], [5.978, 1.662, 7.711], [2.371, 5.701, 10.921], [4.175, 6.631, 12.489], [2.765, 2.352, 9.105], [9.453, 3.037, 5.232], [3.985, 9.291, 7.622], [4.941, 5.082, 6.252], [9.96, 10.068, 9.559], [10.035, 4.465, 7.481], [1.264, 8.725, 8.211], [8.048, 9.364, 7.746], [1.68, 3.224, 8.278], [7.469, 8.053, 8.545], [3.574, 9.33, 12.429], [3.689, 7.406, 9.735], [2.014, 9.624, 12.199], [6.226, 5.941, 5.736], [8.746, 0.332, 5.616], [5.22, 4.336, 9.17], [3.899, 6.323, 10.966], [8.416, 2.32, 7.39], [9.101, 0.617, 10.457], [4.139, 3.154, 9.295], [5.539, 1.998, 6.165], [4.389, 0.881, 5.895], [0.176, 6.11, 12.29], [0.31, 7.532, 10.222], [7.924, 1.413, 9.696], [3.386, 0.126, 6.936], [2.176, 1.998, 10.558], [0.249, 4.935, 9.858], [2.026, 5.938, 6.1], [8.373, 10.253, 11.608], [4.999, 9.846, 11.711], [6.726, 3.694, 9.111], [6.88, 1.986, 5.242], [7.811, 8.13, 5.478], [4.512, 8.522, 8.923], [0.859, 4.606, 8.395], [10.125, 1.667, 11.147], [1.133, 1.924, 11.794], [1.22, 8.806, 6.589], [0.827, 6.113, 10.796], [5.052, 5.283, 10.453], [9.922, 4.499, 5.852], [8.8, 5.603, 5.457], [1.813, 5.718, 7.7], [5.887, 7.891, 8.405], [10.244, 7.485, 13.11], [1.038, 3.192, 12.746], [6.245, 8.761, 12.12], [4.932, 5.23, 7.856], [3.539, 5.602, 5.634], [1.796, 9.613, 10.6], [1.559, 0.606, 12.698], [0.9, 5.006, 5.336], [4.855, 9.655, 10.084], [0.673, 9.0, 9.644], [7.884, 8.097, 10.102], [8.762, 7.908, 12.575], [4.967, 3.49, 5.941], [1.839, 7.519, 5.846], [0.971, 8.556, 12.89], [8.409, 1.913, 5.818], [7.998, 6.759, 7.693], [3.024, 1.074, 8.18], [5.968, 4.908, 21.835], [7.079, 3.158, 21.545], [4.311, 10.149, 19.246], [9.801, -0.344, 21.347], [3.215, 4.976, 19.398], [7.41, 1.409, 23.359], [5.57, 9.952, 17.64], [4.601, 1.406, 23.311], [9.8, 3.151, 21.343], [3.303, -0.344, 22.934], [8.106, 8.003, 16.447], [1.831, -0.345, 21.542], [7.081, -0.339, 21.545], [1.769, 8.409, 18.071], [0.716, 1.406, 21.824], [5.777, 4.903, 19.603], [0.718, 8.406, 21.826], [2.159, 8.407, 23.356], [2.158, 1.408, 23.35], [8.555, 3.156, 22.932], [0.718, 4.904, 21.825], [6.768, 4.699, 17.696], [5.265, 3.211, 17.574], [8.073, 0.077, 18.068], [5.968, 8.41, 21.833], [6.345, 1.197, 15.683], [9.696, 6.737, 19.348], [0.163, 4.741, 16.474], [4.552, -0.341, 21.351], [4.383, 6.635, 19.192], [1.58, 5.028, 17.943], [8.555, -0.342, 22.934], [7.412, 4.907, 23.361], [1.597, 1.227, 17.964], [9.853, 1.407, 23.303], [4.602, 4.907, 23.309], [1.83, 6.656, 21.543], [5.965, 1.409, 21.834], [5.695, 1.378, 19.556], [7.887, 3.019, 17.674], [3.304, 6.655, 22.935], [3.301, 3.156, 22.934], [9.626, 10.107, 19.236], [9.798, 6.655, 21.343], [4.602, 8.406, 23.306], [3.202, 8.373, 19.478], [2.158, 4.906, 23.355], [2.863, 10.099, 17.602], [8.39, 5.799, 18.239], [8.558, 6.656, 22.934], [7.412, 8.412, 23.36], [0.348, 1.225, 19.543], [4.122, 3.166, 19.242], [2.8, 6.68, 17.562], [4.55, 6.656, 21.35], [9.853, 4.904, 23.3], [4.55, 3.156, 21.351], [1.83, 3.158, 21.538], [9.854, 8.401, 23.302], [5.709, 8.401, 19.724], [0.513, 8.432, 19.726], [8.443, 8.362, 19.367], [3.159, 1.351, 19.406], [6.944, 8.48, 18.02], [0.498, 5.151, 19.59], [7.08, 6.66, 21.55], [6.627, 1.487, 17.618], [9.211, 6.251, 16.255], [0.921, 1.607, 16.125], [0.314, 9.894, 17.632], [7.555, 5.199, 15.836], [5.762, 6.744, 17.664], [9.109, 3.874, 12.465], [6.025, 2.524, 13.697], [9.347, 10.018, 15.489], [2.589, 2.279, 14.786], [5.337, 0.768, 12.275], [2.387, 3.177, 17.837], [5.974, 6.859, 14.413], [2.486, 5.466, 13.904], [4.733, 10.037, 15.273], [10.136, 7.056, 14.625], [9.42, 2.863, 15.594], [0.208, 7.042, 17.598]]}, "run_times": ["melt and quench of 2 cells with the learned potential PET-MAD, 64 runs (156 atoms): 1,839 to 5,260 s each on 4 vCPUs (AMD EPYC, Intel Xeon).", "r²SCAN relaxation, 122 runs (156 atoms): 89 to 1,435 s each on 16 vCPUs (AMD EPYC, Intel Xeon).", "HSE06 single point, 4 runs (156 atoms): 441 to 870 s each on 16 vCPUs (AMD EPYC, Intel Xeon)."]}